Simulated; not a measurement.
{"material": "amorphous Si₆₄N₃₆ at 2.550 g/cm³", "nominal_atomic_percent": {"N": 36.0, "Si": 64.0}, "how_its_cells_were_made": "Learned potentials (NEPs) cooled 6 melts of about 100 atoms (starting temperature 2900 to 3500 K) at 5.8 to 24 K/ps, at the stated density. Of several coolings of each, the amorphous one of lowest energy was annealed by the learned potential PET-MAD. The amorphous ones were 6 from NEP89. VASP, in r²SCAN+rVV10 without spin, then relaxed each glass's atoms at 0 K. Springs hindered gas molecules from forming while it was hot. The density is an input. So fast a quench leaves far more dangling bonds than a real film has, and the composition may really crystallise or unmix.", "cell": "Number 2 of 6. One cell's values scatter about the glass's.", "atoms_in_the_cell": {"N": 36, "Si": 64}, "structure": {"method": "A learned potential's quench, last relaxed in r²SCAN+rVV10 by our DFT code.", "cubic_cell_side_angstrom": 11.444, "positions_angstrom": {"N": [[0.44, 5.97, 2.69], [1.98, 8.29, 9.59], [0.59, 11.0, 3.07], [3.35, 5.74, 9.67], [10.78, 8.02, 6.12], [8.44, 7.29, 7.29], [0.8, 4.75, 10.24], [9.83, 10.02, 4.24], [5.24, 4.05, 8.48], [4.12, 7.6, 0.24], [7.81, 4.69, 7.12], [1.59, 5.47, 7.69], [4.62, 2.9, 10.97], [1.62, 5.85, 5.27], [2.47, 9.35, 1.83], [0.64, 1.09, 7.61], [9.59, 2.6, 7.33], [10.46, 5.33, 6.76], [0.74, 10.42, 5.84], [1.06, 8.33, 4.03], [2.19, 8.16, 6.75], [1.75, 6.93, 0.52], [5.82, 6.93, 8.98], [0.79, 3.2, 6.44], [4.93, 1.19, 8.74], [11.19, 8.59, 1.53], [10.4, 6.17, 0.24], [2.69, 10.61, 8.02], [3.22, 1.46, 6.62], [11.43, 9.88, 8.43], [2.66, 3.09, 8.78], [10.88, 7.09, 8.95], [10.57, 1.2, 5.03], [3.14, 6.89, 3.03], [9.56, 4.69, 9.36], [4.15, 6.09, 6.95]], "Si": [[1.03, 10.89, 7.49], [8.36, 6.75, 3.89], [10.78, 5.69, 10.03], [9.21, 1.59, 3.89], [3.91, 4.22, 0.52], [1.55, 6.68, 3.78], [0.89, 9.36, 2.63], [5.58, 2.09, 0.77], [8.48, 10.76, 3.36], [8.02, 4.52, 10.19], [5.26, 5.9, 5.61], [6.41, 7.47, 2.65], [1.33, 3.8, 0.2], [7.91, 1.07, 10.91], [0.03, 1.67, 0.43], [6.93, 6.64, 10.39], [0.19, 6.9, 1.22], [9.76, 10.62, 8.33], [6.35, 10.03, 10.16], [2.12, 2.68, 3.3], [2.06, 4.71, 9.1], [9.38, 8.63, 5.16], [3.35, 10.86, 1.76], [0.64, 4.89, 6.4], [5.89, 9.98, 6.89], [8.22, 9.11, 7.14], [2.9, 8.9, 8.23], [1.44, 0.78, 2.1], [10.99, 1.95, 6.56], [10.18, 6.98, 7.35], [7.16, 9.54, 1.73], [10.0, 0.04, 10.72], [9.43, 4.29, 7.65], [3.61, 1.98, 5.01], [2.97, 7.74, 1.51], [5.35, 6.37, 0.66], [2.79, 7.13, 10.6], [4.34, 2.75, 9.26], [4.06, 0.18, 7.52], [0.47, 4.24, 2.35], [2.51, 6.47, 6.66], [8.09, 8.65, 11.14], [4.35, 0.08, 3.79], [5.37, 3.55, 4.68], [0.24, 8.56, 9.52], [10.45, 9.22, 0.01], [7.57, 6.17, 6.21], [4.38, 3.13, 2.56], [0.86, 8.7, 5.71], [5.53, 11.03, 0.71], [7.17, 1.95, 5.14], [7.91, 3.1, 0.65], [5.22, 8.57, 8.65], [4.69, 5.7, 8.55], [9.96, 2.82, 1.98], [11.19, 11.08, 4.59], [6.5, 11.18, 4.62], [6.91, 3.73, 8.23], [1.92, 2.26, 7.42], [8.8, 6.1, 1.03], [4.54, 7.45, 3.99], [6.62, 0.6, 8.97], [8.01, 1.75, 7.36], [4.42, 9.58, 5.1]]}}, "density": {"method": "It's an input.", "g_per_cm3": 2.55}, "pressure": {"method": "The static pressure at that density, in r²SCAN+rVV10 by our DFT code.", "known_error": "It was within 1.5 GPa of VASP's in 19 films. It depends on the quench, and isn't a prediction of a deposited film's stress.", "gpa": -3.4}, "thermal_conductivity": {"method": "Calculated by the harmonic theory of Allen and Feldman, in r²SCAN+rVV10 without spin, by our plane-wave PAW DFT code. That relaxed the cell's atoms again at its volume, to 0.003 eV/Å, and found its force constants by perturbation theory, at 500 eV and the k-point (¼, ¼, ¼). They were interpolated to 4×4×4 wavevectors. The long-ranged forces of the Born charges are left out in this cell, where the filled and empty levels at that k-point, which may be a defect's, lie within 0.5 eV, and the levels there are smeared by 0.05 eV. A mode's diffusivity sums its couplings to the others by the heat flux, and we gave that sum's delta function a Gaussian's standard deviation of 1.3 meV, which is four spacings of the lower half of the modes. The modes have Bose–Einstein statistics, and the structure is frozen at every temperature. Anharmonicity, the long free paths of sound waves, any electrons' heat and a film's interfaces are left out.", "known_error": "It failed its check, and can read far too low. For 17 films of silicon nitride, silicon and carbon at room temperature, it gave a median 0.7 of the measured value, and 0.4 to 1.0 for eight in ten. It told them apart no better than one constant does. Hydrogenated silicon came out at a third of the measured value, and a bulk diamond-like carbon at under a tenth. Three carbon films read 0.8 to 1.5 at room temperature, and 0.4 to 0.9 at 100 K.", "cautions": ["Some of these results are doubtful; see the notes after them."], "at_300_k_w_per_m_k": 0.899, "along_x_y_and_z_at_300_k_w_per_m_k": [0.915, 0.893, 0.887], "by_temperature_w_per_m_k": {"100 K": 0.433, "150 K": 0.629, "200 K": 0.758, "250 K": 0.842, "300 K": 0.899, "400 K": 0.968, "500 K": 1.01, "600 K": 1.03}, "notes_on_the_results": {"cautions": ["In this cell, halving or doubling the Gaussian changes the value at 100 K by 13%."]}}, "run_times": ["r²SCAN+rVV10 relaxation, perturbation theory and Allen–Feldman sums in our DFT code (100 atoms): 573 s on 16 vCPUs (AMD EPYC)."]}